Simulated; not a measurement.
{"formula": "TlCrBr3", "space_group": "Pm-3m", "property": "band gap", "method": {"name": "HSE06, without phonons or spin–orbit coupling", "program": "dft", "known_error": "In our tests HSE06 and r²SCAN disagreed on which magnets are half-metals, as on Co₂MnSi and Co₂FeSi, and we have no test of one spin's gap against measurement."}, "notes": ["HSE06 exaggerates a metal's splitting of the spins, and can make a half-metal of one that really has no such gap, or no moments.", "The calculation keeps the crystal's symmetry, so it could miss a gap that needs orbitals or charges to order, or atoms to pair.", "The remaining notes are on the crystal's structure and ground state.", "r²SCAN+U+rVV10 can choose the wrong magnetic order, or give one to a crystal that really has none."], "caution": "The crystal's structure or ground state is in some doubt; see the notes after the results.", "structure": {"cell": {"a": 5.2}, "sites": [["Tl", "1a", 0, 0, 0], ["Cr", "1b", 0.5, 0.5, 0.5], ["Br", "3c", 0, 0.5, 0.5]], "relaxed_in": "r²SCAN+U+rVV10 (U = 1 eV on Cr)", "starting_structure": "a calculated one from the Alexandria database"}, "values": {"band_gap_eV": 0.0, "gap_of_one_spin_eV": 4.45, "sizes_of_the_largest_moments_within_atomic_spheres_μB": {"Cr": 3.67}}, "ground_state": {"method": "r²SCAN+U+rVV10", "program": "dft", "energy_above_hull_meV_per_atom": 36, "band_gap_eV": 0.0, "band_gap_with_spin_orbit_eV": 0.0, "magnetic_order": "ferromagnetic"}, "notes_on_the_results": {"notes": ["It is a half-metal in HSE06: the minority spin has a gap of 4.45 eV, with the Fermi level about 2.2 eV above the gap's lower edge.", "In r²SCAN+U+rVV10 it is a half-metal too.", "The remaining notes are on the crystal's structure and ground state.", "The Cr ions lie on a symmetry axis and, by a rough count from the net moment, may have their d level partly filled, and no run started from a Jahn–Teller distortion that alternates from ion to ion. So r²SCAN+U+rVV10 could have missed a gap that needs such a distortion, or an order of the orbitals or charges.", "The crystal comes out as a metal with its U, which suits insulators: a U favours moments, and an order of charges or orbitals that would open a gap can be missed."]}, "run_times": {"this_property": ["HSE06 single point with band energies, 2 runs (5 atoms, 5×5×5 k-mesh, bands at 6 k-points, spin-polarised): 13 to 35 s each on 16 vCPUs.", "PBEsol+U single point, 6 runs (5 atoms, 3×3×3 k-mesh, spin-polarised): 3 to 6 s each on 4 vCPUs (Intel Xeon), summing to 28 s.", "PBEsol+U search for the lowest filling of the orbitals (5 atoms, 3×3×3 k-mesh, spin-polarised, light settings): 7 s on 4 vCPUs (Intel Xeon).", "Together these used 15 vCPU-minutes."]}}